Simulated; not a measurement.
{"formula": "Sr2Au3InGe4", "space_group": "P-4m2", "property": "surface energy and work function", "of": {"face": "(0 0 1)", "terminations": ["Sr, with Au at 1.25 Å beneath it as cut", "Ge, with AuIn at 1.62 Å beneath it as cut"]}, "method": {"name": "r²SCAN on a slab", "program": "dft", "known_error": "In our r²SCAN tests, work functions were 0.2 eV too low on average and up to 0.7 (37 faces of 16 crystals), and five elements' mean surface energies within 21% of measurement; compounds' are untested."}, "notes": ["The surface stress is rough: in our test on one face of a metal, it went from 0.8 to 1.9 N/m with the mesh and the thickness.", "The cut breaks 20.1 Sr–Ge (3.40 Å), 10.0 Sr–Au (3.66 Å), 10.0 Sr–In (3.66 Å) and 5.0 Au–Ge (2.53 Å) bonds per nm², for the two new faces together.", "The slab's two sides differ, so its energy and stress are their means, and any pair of numbers is in the order of the terminations.", "The slab is bare and stoichiometric. A learned potential (PET-OMat) chose its cut and starting positions, from which r²SCAN relaxed it, with its middle held. A reconstruction may have been missed, and no other thickness was tried.", "The values leave out spin–orbit coupling."], "values": {"mean_surface_energy_J_per_m2": 1.1, "work_function_eV": [2.22, 4.69], "mean_tensile_surface_stress_averaged_over_directions_N_per_m": 0.2, "outer_atoms_move_out_from_slab_middle_A": [{"Sr": -0.22}, {"Ge": -0.08}]}, "structure": {"cell": {"a": 4.461, "c": 11.123}, "sites": [["Sr", "2g", 0, 0.5, 0.2604], ["Au", "1a", 0, 0, 0], ["Au", "2g", 0, 0.5, 0.6274], ["In", "1b", 0.5, 0.5, 0], ["Ge", "1c", 0.5, 0.5, 0.5], ["Ge", "1d", 0, 0, 0.5], ["Ge", "2g", 0, 0.5, 0.8547]], "relaxed_in": "r²SCAN", "starting_structure": "a calculated one from the Alexandria database", "slab": {"atoms": 10, "thickness_A": 11.1, "surface_cell": {"a": 4.46, "b": 4.46, "gamma": 90.0}}}, "ground_state": {"method": "r²SCAN", "program": "dft", "energy_above_hull_meV_per_atom": 29, "magnetic_order": "none"}, "notes_on_the_results": {"notes": ["Another cut of this face gives 1.02 J/m², as the mean of its two sides.", "Another cut of this face gives 1.05 J/m², as the mean of its two sides.", "Another cut of this face gives 1.07 J/m²."]}, "run_times": {"this_property": ["The learned potential PET-OMat, first guess at the structure, which DFT may not use (10 atoms): 9 s on 4 vCPUs (AMD EPYC).", "The learned potential PET-OMat, screening and relaxations of candidate slabs, 3 runs (at most 112 atoms): from 31 s (1 face) to 3.2 min (13 faces) on 16 vCPUs, summing to 4.4 min.", "r²SCAN relaxation in a fixed cell, 6 runs (cell with vacuum): from 24 s (10 atoms, 81 k-points, 5 steps) to 2.7 min (40 atoms, 18 k-points, 6 steps) on 16 vCPUs (Intel Xeon), summing to 8.0 min.", "r²SCAN single point, 9 runs: from 12 s (10 atoms, 1,014 k-points) to 2.1 min (10 atoms, 1,080 k-points) on 16 vCPUs, summing to 8.8 min.", "r²SCAN single point (10 atoms, 169 k-points, cell with vacuum): 76 s on 4 vCPUs (Intel Xeon).", "Together these used 5.7 vCPU-hours.", "These runs were for 6 cuts of its faces together."]}}